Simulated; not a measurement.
{"formula": "W2Rh9Ga", "space_group": "P4/mmm", "property": "Bader charges", "method": {"name": "r²SCAN, with Bader's analysis of the density", "program": "our DFT code", "known_error": "In our tests on over 100 crystals, our DFT code's and VASP's mean charges of an element differed by 0.01 e in the median, and by about 0.3 e at most, in perchlorates, where our DFT code's match a calculation with all the electrons."}, "notes": ["Sites are numbered by element in the order of the structure's list, and are given only where an element's atoms differ by 0.05 e or more.", "A Bader charge is not an oxidation state: in a salt it's usually smaller, and in an alloy it also counts how the atoms share the space.", "Our own script averages the atoms' charges, and gives any maximum of the density on a bond between two like atoms of a non-metal or metalloid to those atoms.", "Electrons between the atoms, as in an electride, count as an atom's unless the density has a maximum there.", "The values leave out spin–orbit coupling."], "values": {"mean_charges_e": {"W": 1.15, "Rh": -0.33, "Ga": 0.64}, "charges_of_unlike_sites_e": {"Rh1": -0.29, "Rh2": -0.35, "Rh3": -0.35, "Rh4": -0.31}, "mean_basin_volumes_Å3": {"W": 12.9, "Rh": 14.5, "Ga": 11.4}}, "structure": {"cell": {"a": 3.826, "c": 11.481}, "sites": [["W", "2g", 0, 0, 0.327], ["Rh", "1c", 0.5, 0.5, 0], ["Rh", "2e", 0, 0.5, 0.5], ["Rh", "2h", 0.5, 0.5, 0.3354], ["Rh", "4i", 0, 0.5, 0.1706], ["Ga", "1a", 0, 0, 0]], "relaxed_in": "r²SCAN", "starting_structure": "a calculated one from the Alexandria database"}, "ground_state": {"method": "r²SCAN", "program": "our DFT code", "energy_above_hull_meV_per_atom": 0, "magnetic_order": "none"}, "run_times": {"this_property": ["Our DFT code, r²SCAN single point with Bader charges (12 atoms, 486 k-points): 41 s on 4 vCPUs (AMD EPYC)."]}}